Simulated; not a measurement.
{"formula": "Ni2PdPtGe2", "space_group": "P4mm", "property": "Bader charges", "method": {"name": "r²SCAN, with Bader's analysis of the density", "program": "our DFT code", "known_error": "In our tests on over 100 crystals, our DFT code's and VASP's mean charges of an element differed by 0.01 e in the median, and by about 0.3 e at most, in perchlorates, where our DFT code's match a calculation with all the electrons."}, "notes": ["Sites are numbered by element in the order of the structure's list, and are given only where an element's atoms differ by 0.05 e or more.", "A Bader charge is not an oxidation state: in a salt it's usually smaller, and in an alloy it also counts how the atoms share the space.", "Our own script averages the atoms' charges, and gives any maximum of the density on a bond between two like atoms of a non-metal or metalloid to those atoms.", "Electrons between the atoms, as in an electride, count as an atom's unless the density has a maximum there.", "The values leave out spin–orbit coupling."], "structure": {"cell": {"a": 3.625, "c": 6.176}, "sites": [["Ni", "2c", 0.5, 0, 0], ["Pd", "1a", 0, 0, 0.3591], ["Pt", "1b", 0.5, 0.5, 0.6428], ["Ge", "1a", 0, 0, 0.7533], ["Ge", "1b", 0.5, 0.5, 0.2452]], "relaxed_in": "r²SCAN", "starting_structure": "a calculated one from the Open Quantum Materials Database"}, "values": {"mean_charges_e": {"Ni": -0.03, "Pd": -0.14, "Pt": -0.51, "Ge": 0.36}, "charges_of_unlike_sites_e": {"Ge1": 0.4, "Ge2": 0.31}, "mean_basin_volumes_Å3": {"Ni": 10.8, "Pd": 16.1, "Pt": 18.7, "Ge": 12.4}}, "ground_state": {"method": "r²SCAN", "program": "our DFT code", "energy_above_hull_meV_per_atom": 0, "magnetic_order": "none"}, "run_times": {"this_property": ["Our DFT code, r²SCAN single point with Bader charges (6 atoms, 1,152 k-points): 37 s on 4 vCPUs (AMD EPYC)."]}}